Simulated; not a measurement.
{"formula": "CaMnOSe", "space_group": "Cmc2_1", "property": "refractive index and optical absorption", "method": {"name": "r²SCAN by independent particles, moved to HSE06's gap, without excitons, local fields, phonons or spin–orbit coupling", "program": "dft", "known_error": "We have no test on magnets, and in our tests on 54 other crystals with direct gaps over 1.2 eV, it missed the refractive index measured below the gap by 3% on average."}, "notes": ["In a magnet one shift for all transitions is crude, and those within an ion's own shell, which colour many such crystals, are missing.", "The onsets share the error of HSE06's gap. In our tests on 44 magnetic insulators of 3d metals, HSE06 missed the measured gap, mostly an edge of absorption, by 0.7 eV on average, and was usually too wide.", "The remaining notes are on the crystal's structure and ground state.", "r²SCAN can choose the wrong magnetic order, or give one to a crystal that really has none."], "caution": "Some of these results are doubtful; see the notes after them.", "structure": {"cell": {"a": 3.882, "b": 13.528, "c": 5.949}, "sites": [["Ca", "4a", 0, 0.1629, 0], ["Mn", "4a", 0, 0.4504, 0.1204], ["O", "4a", 0, 0.4262, 0.4495], ["Se", "4a", 0, 0.162, 0.4951]], "relaxed_in": "r²SCAN", "starting_structure": "a calculated one from the Open Quantum Materials Database"}, "values": {"refractive_index_at_long_wavelengths": 2.22, "electronic_permittivity": 4.94, "refractive_index_at_589_nm": 2.34, "refractive_index_at_589_nm_by_polarisation": {"along a": 2.43, "along b": 2.3, "along c": 2.29}, "birefringence_at_long_wavelengths": 0.101, "birefringence_at_589_nm": 0.142, "abbe_number": 13, "onset_of_direct_absorption_at_1_per_μm_eV": 3.36, "onset_above_band_gap_eV": 0.11, "onset_of_direct_absorption_at_10_per_μm_eV": 3.61, "direct_absorption_at_589_nm_per_μm": 0, "efficiency_of_an_ideal_solar_cell_0.5_μm_thick_by_direct_absorption_percent": 2.0}, "ground_state": {"method": "r²SCAN", "program": "dft", "energy_above_hull_meV_per_atom": 0, "magnetic_order": "antiferromagnetic"}, "notes_on_the_results": {"notes": ["Every transition is moved up by 0.64 eV, which makes the least direct gap 3.26 eV, as in HSE06. That is also its band gap, to within 0.02 eV.", "The transition across r²SCAN's least direct gap is weak: its Kane energy 2|p|²/m is 0.41 eV, as a mean over polarisations (0.96 along a, 0.12 along b and 0.16 along c). The first transition at that point whose mean Kane energy is 1 eV or more lies 0.37 eV higher.", "Some polarisation reaches 1 per μm at 3.29 eV, and at 3.47 eV all of them do, a spread of 0.19 eV. By axis, it is first reached at 3.29 eV along a, 3.42 eV along b and 3.47 eV along c.", "Up to 10 eV, the mean ε₂, smoothed by 0.1 eV, has peaks of 4.7 at 4.6 eV, 7.0 at 6.1 eV and 5.7 at 7.7 eV.", "The order of its spins splits polarisations that the given structure makes alike, so the spread of the onsets is unsure, and the birefringence may owe something to that order.", "The remaining notes are on the crystal's structure and ground state.", "Without a U, the gap in r²SCAN of a compound with moments on an open d shell can be several times too narrow."]}, "run_times": {"this_property": ["HSE06 single point with band energies (16 atoms, 24 k-points, bands at 9 k-points, spin-polarised): 1.8 min on 16 vCPUs (AMD EPYC).", "r²SCAN single point with independent-particle optics (16 atoms, 150 k-points, 75-point k-mesh for the optics, 195 bands, k·p interpolation between the k-points, spin-polarised): 1.8 min on 16 vCPUs (AMD EPYC).", "r²SCAN single point with independent-particle optics (16 atoms, 150 k-points, 1 k-point for the optics, 69 empty bands, spin-polarised): 56 s on 16 vCPUs (AMD EPYC).", "Together these used 72 vCPU-minutes."]}}